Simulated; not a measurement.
{"formula": "AuTaS2", "space_group": "P6_3/mmc", "property": "Mössbauer parameters", "of": {"nucleus": "197Au"}, "method": {"name": "r²SCAN", "program": "dft", "known_error": "Those of linear gold(I) were 11 to 38% too small, and those of square-planar gold(III) up to 1.9 mm/s off, most of all where the measured one is near zero."}, "notes": ["Spin–orbit coupling is left out, which can move the gradients at and beside Au and Ta. In our tests it moved some heavy elements' by next to nothing, and Bi's in Bi₂Se₃ by over half."], "caution": "The crystal's structure or ground state is in some doubt; see the notes after the results.", "structure": {"cell": {"a": 3.328, "c": 15.478}, "sites": [["Au", "2a", 0, 0, 0], ["Ta", "2c", "1/3", "2/3", 0.25], ["S", "4e", 0, 0, 0.1505]], "relaxed_in": "r²SCAN", "starting_structure": "a calculated one from the Alexandria database"}, "values": {"sites": {"Au": {"isomer_shift_mm_per_s": null, "quadrupole_splitting_mm_per_s": -4.11, "Vzz_1e21_V_per_m2": -38.7, "asymmetry": 0, "Vzz_axis": "along c (towards a neighbouring S)"}}}, "ground_state": {"method": "r²SCAN", "program": "dft", "energy_above_hull_meV_per_atom": 0, "magnetic_order": "none"}, "notes_on_the_results": {"notes": ["The parameters are for atoms at rest. Velocities are for the γ ray of 77.3 keV. The splitting has the sign of eQVzz, for the ground level's tabulated quadrupole moment Q of +547 mb (Stone, IAEA, INDC(NDS)-0833, 2021).", "At Au the isomer shift comes out as +1.37 mm/s.", "By Löwdin's projections in the DFT code, Au's d orbitals hold 9.69 electrons, and dxy + dx²−y² − (dxz + dyz)/2 − dz² is +0.23, with z along the axis of Vzz. These counts move charge from anions to cations, so they compare only between sites with like neighbours, and to about 0.03 electron. A positive imbalance makes Vzz more positive, but uneven p orbitals, which aren't counted, often outweigh it.", "The isomer shift is against a source in Pt, from the density at the nucleus by a straight line that is fitted to the measured shifts of 12 sites. It misses those by nearly a fifth of their range, so the shift isn't given as a value.", "The remaining notes are on the crystal's structure and ground state.", "The ground state's bands, in r²SCAN, touch or overlap only slightly, and that functional can close a real gap."]}, "run_times": {"this_property": ["r²SCAN single point with electric field gradients (8 atoms, 3,750 k-points): 74 s on 4 vCPUs (Intel Xeon).", "r²SCAN single point with electric field gradients on a coarser k-mesh as a check (8 atoms, 1,805 k-points): 22 s on 4 vCPUs (Intel Xeon).", "r²SCAN single point (8 atoms, 900 k-points): 16 s on 4 vCPUs (AMD EPYC).", "Together these used 7.5 vCPU-minutes."]}}